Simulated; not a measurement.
{"formula": "Sr2Pd3ZnSn4", "space_group": "P-4m2", "property": "relaxed structure and formation energy", "method": {"name": "r²SCAN", "program": "dft", "known_error": "On alloys and other crystals with few anions or none in our tests, it missed measured formation enthalpies by 0.05 eV per atom and volumes by 1.5% on average. Its competing phases and elements may have used any of our builds. Put on one zero, their energies agreed within 0.13 meV per atom in nine of ten, but about one magnetic run in fifty ended in another state."}, "notes": ["A learned potential took the relaxation's first steps, and DFT finished it. No distortion of lower symmetry was looked for, except any that an order of spins or orbitals brings, so the crystal may be unstable against one.", "The values with spin–orbit coupling rest on a further run, with no atom moved. All the others leave it out.", "The hull is built from a list of measured and predicted phases of these elements, in the same method. Most of those were relaxed by a learned potential and then loosely by DFT, which in a few left the potential's cell as it was.", "In our tests the cohesive energies of 22 transition metals missed by 0.4 eV per atom on average, and a compound carries its elements' errors in proportion.", "The states at the Fermi level are averaged over about 0.1 eV.", "A label such as Pd1 counts that element's sites, in the structure's order.", "Our list of phases has no other structure of this formula, so none was compared.", "r²SCAN puts grey tin, the reference for Sn, about 0.1 eV per atom too far below white tin, the metal (against the real difference in Mehl et al., arXiv:2010.07168). So a metal's formation energy can be about 0.1 eV too high for each Sn atom, as our fit to measured intermetallics also finds, with a wide scatter. That changes its energy above the hull only where elemental Sn is a competing phase."], "values": {"formation_energy_eV_per_atom": -0.663, "energy_above_hull_meV_per_atom": 29, "cohesive_energy_eV_per_atom": 3.7, "band_gap_eV": 0.0, "states_at_fermi_level_per_eV_per_atom": 0.41, "unenhanced_sommerfeld_coefficient_mJ_per_K2_per_mol_of_atoms": 0.97, "density_g_per_cm3": 7.35, "volume_Å3_per_atom": 23.37, "magnetic_order": "none", "formation_energy_with_spin_orbit_eV_per_atom": -0.66, "band_gap_with_spin_orbit_eV": 0.0, "states_at_fermi_level_with_spin_orbit_per_eV_per_atom": 0.41, "dimensions_of_bonding": 3, "is_polar": false, "nearest_neighbours_Å": {"Pd–Sn": 2.67, "Zn–Sn": 2.71, "Sr–Sn": 3.49}, "neighbours": {"Sr": "8 Sn (4 at 3.49 and 4 at 3.64 Å), 6 Pd (4 at 3.54 and 2 at 3.55 Å) and 2 Zn at 3.55 Å [1 more Sn at 4.15 Å]", "Pd1": "4 Sn at 2.71 Å, 4 Zn at 3.25 Å and 4 Sr at 3.55 Å", "Pd2": "5 Sn (1 at 2.67 and 4 at 2.70 Å) and 4 Sr at 3.54 Å", "Zn": "4 Sn at 2.71 Å, 4 Pd at 3.25 Å and 4 Sr at 3.55 Å", "Sn1 and Sn2": "4 Pd at 2.70 Å, 4 Sn at 3.25 Å and 4 Sr at 3.64 Å [distorted cuboctahedron]", "Sn3": "3 Pd (1 at 2.67 and 2 at 2.71 Å), 2 Zn at 2.71 Å and 4 Sr at 3.49 Å [1 more Sr at 4.15 Å]"}, "lowest_mixture_of_other_formulas": [{"formula": "SrPdSn2", "space_group": "Cmcm", "share_of_atoms": 0.8, "formation_energy_eV_per_atom": -0.716, "structure_is_by_analogy": true}, {"formula": "PdZn", "space_group": "P4/mmm", "share_of_atoms": 0.2, "formation_energy_eV_per_atom": -0.596, "structure_is_from": "the Materials Project"}], "energy_above_that_mixture_meV_per_atom": 29}, "structure": {"cell": {"a": 4.597, "c": 11.056}, "sites": [["Sr", "2g", 0, 0.5, 0.2452], ["Pd", "1a", 0, 0, 0], ["Pd", "2g", 0, 0.5, 0.6288], ["Zn", "1b", 0.5, 0.5, 0], ["Sn", "1c", 0.5, 0.5, 0.5], ["Sn", "1d", 0, 0, 0.5], ["Sn", "2g", 0, 0.5, 0.87]], "relaxed_in": "r²SCAN", "before_relaxation": {"source": "a calculated one from the Alexandria database", "space_group": "P-4m2", "cell": {"a": 4.622, "c": 11.179}, "sites": [["Sr", "2g", 0, 0.5, 0.2451], ["Pd", "1a", 0, 0, 0], ["Pd", "2g", 0, 0.5, 0.6299], ["Zn", "1b", 0.5, 0.5, 0], ["Sn", "1c", 0.5, 0.5, 0.5], ["Sn", "1d", 0, 0, 0.5], ["Sn", "2g", 0, 0.5, 0.8688]]}}, "notes_on_the_results": {"notes": ["The formation energy is relative to fcc Sr (ferromagnetic in r²SCAN, unlike the real metal; the moments lower that metal by about 8 meV per Sr atom), fcc Pd (ferromagnetic in r²SCAN, unlike the real metal; the moments lower that metal by about 10 meV per Pd atom), hcp Zn and grey Sn.", "No lower state came from starting with parallel or opposed spins."]}, "run_times": {"relaxation_and_ground_state": ["The learned potential PET-MAD, first guess at the structure, which DFT may not use (10 atoms): 13 s on 4 vCPUs (Intel Xeon).", "r²SCAN single point, 10 runs: from 8 s (10 atoms, 128 k-points, light settings) to 38 s (20 atoms, 64 k-points, spin-polarised, light settings) on 4 vCPUs (AMD EPYC), summing to 3.7 min.", "r²SCAN single point (20 atoms, 64 k-points, spin-polarised, light settings): 20 s on 16 vCPUs (AMD EPYC).", "r²SCAN relaxation (10 atoms, 192 k-points, 5 steps): 15 s on 16 vCPUs (AMD EPYC).", "r²SCAN single point with band energies (10 atoms, 196 k-points, bands at 111 k-points): 18 s on 16 vCPUs (AMD EPYC).", "r²SCAN single point with density of states (10 atoms, 147 k-points, 1,176-point k-mesh for the density of states): 20 s on 16 vCPUs (AMD EPYC).", "r²SCAN+SOC single point with density of states (10 atoms, 147 k-points, 1,176-point k-mesh for the density of states): 57 s on 16 vCPUs (AMD EPYC).", "Together these used 50 vCPU-minutes."]}}